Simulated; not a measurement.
{"formula": "BaSc2F8", "space_group": "C2/m", "property": "dielectric response", "method": {"name": "r²SCAN perturbation theory, at 0 K", "program": "dft", "known_error": "In our tests against measurements, in r²SCAN, electronic permittivities under 5, in transition metals' compounds, were typically 10% off (4 crystals), and static ones under 20 were 4% off (85, mostly measured at room temperature)."}, "notes": ["The indices and the reflectance, at normal incidence, hold well below the gap and above the vibrations, and the polarisability is by Clausius and Mossotti's relation. A single permittivity is a mean over directions, and the single index and the reflectance follow from the mean electronic permittivity. The principal indices are listed lowest first, and the birefringence is their spread.", "Tensors have x along a and y in the plane of a and b, and a Born tensor is that of the atom at its site's listed position, with a row for each direction of the field. An element's sites are numbered in the structure's order.", "The listed frequencies are harmonic, at Γ and transverse, with each degenerate set given once. Stability away from Γ wasn't calculated.", "The remaining notes are on the crystal's structure and ground state.", "The gap of a halide in r²SCAN is typically 25 to 35% too narrow, by our tests."], "values": {"static_permittivity": 12.0, "electronic_permittivity": 2.69, "ionic_permittivity": 9.31, "refractive_index": 1.64, "principal_refractive_indices": [1.622, 1.641, 1.655], "birefringence": 0.033, "reflectance_below_the_gap": 0.059, "electronic_polarisability_Å3_per_formula_unit": 11.6, "static_permittivity_tensor": [[13.1, 0, 0.7], [0, 12.2, 0], [0.7, 0, 10.7]], "electronic_permittivity_tensor": [[2.69, 0, -0.02], [0, 2.74, 0], [-0.02, 0, 2.64]], "born_charges_e": [{"site": "Ba", "mean": 2.76, "tensor": [[2.67, 0, 0.04], [0, 2.83, 0], [0.11, 0, 2.78]]}, {"site": "Sc", "mean": 3.78, "tensor": [[3.87, 0, -0.08], [0, 3.87, 0], [-0.13, 0, 3.61]]}, {"site": "F1", "mean": -1.31, "tensor": [[-0.76, 0, 0.16], [0, -1.11, 0], [0.21, 0, -2.06]]}, {"site": "F2", "mean": -1.25, "tensor": [[-1.04, 0, -0.28], [0, -1.71, 0], [-0.25, 0, -0.99]]}, {"site": "F3", "mean": -1.3, "tensor": [[-1.7, 0.04, 0.09], [0.11, -1.23, 0.04], [0.06, 0.05, -0.98]]}], "infrared_active_frequencies_cm-1": [111, 129, 150, 173, 191, 215, 242, 270, 290, 298, 312, 344, 365, 371, 486], "permittivity_that_each_adds": [0.61, 1.55, 1.26, 0.39, 0.34, 0.0, 0.59, 1.27, 0.57, 1.24, 1.04, 0.25, 0.01, 0.15, 0.05], "other_optical_frequencies_cm-1": [110, 168, 198, 201, 240, 253, 291, 338, 342, 351, 359, 389, 406, 466, 480], "highest_polar_longitudinal_frequency_cm-1": 546}, "structure": {"cell": {"a": 6.61, "b": 10.093, "c": 4.097, "beta": 98.14}, "sites": [["Ba", "2a", 0, 0, 0], ["Sc", "4h", 0, 0.3265, 0.5], ["F", "4g", 0, 0.2697, 0], ["F", "4i", 0.4043, 0, 0.2348], ["F", "8j", 0.1893, 0.1429, 0.5566]], "relaxed_in": "r²SCAN", "starting_structure": "a calculated one from the Alexandria database"}, "ground_state": {"method": "r²SCAN", "program": "dft", "energy_above_hull_meV_per_atom": 16, "magnetic_order": "none"}, "notes_on_the_results": {"notes": ["Of the 9.31 that the ions add to the mean permittivity, 1.55 comes from the vibration at 129 cm⁻¹ (kinetic energy 53% Ba and 44% F), 1.27 from that at 270 cm⁻¹ (50% F and 48% Sc) and 1.26 from that at 150 cm⁻¹ (62% Ba and 33% F). The lowest vibration that adds 0.1 or more is at 111 cm⁻¹ (61% Ba, 24% F and 15% Sc), and adds 0.61. The polar vibrations' mean frequency, weighted by what each adds and taken over inverse squares, is 181 cm⁻¹.", "The lowest optical vibration's kinetic energy is 98% F, and the highest one's 96% F.", "The structure's symmetry forbids piezoelectricity."]}, "run_times": {"this_property": ["r²SCAN DFPT Γ-point phonons, permittivity and Born charges with their ground state (11 atoms, 80 k-points, further k-points of its own for the field's response): 21 s on 16 vCPUs (AMD EPYC)."]}}